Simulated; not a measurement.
{"formula": "Rb3Ba2RhO6", "space_group": "C2/m", "property": "electric field gradients and quadrupole couplings", "method": {"name": "r²SCAN", "program": "dft", "known_error": "In our tests on 74 crystals, none a known magnet or with a U, 83 quadrupole couplings lay typically 10% from the measured ones, but small ones can be far off, and in four salts with nearly degenerate d orbitals Fe's Mössbauer splittings were mostly 1.6 to 3 times too large."}, "notes": ["The gradients are for atoms at rest. Vzz is the tensor's principal value of largest size. A coupling is the size of eQVzz/h, for the isotope's tabulated quadrupole moment Q (Stone, IAEA, INDC(NDS)-0833, 2021). A site's number counts its element's sites in the structure's order.", "The remaining notes are on the crystal's structure and ground state.", "r²SCAN can choose the wrong magnetic order, or give one to a crystal that really has none."], "caution": "The crystal's structure or ground state is in some doubt; see the notes after the results.", "structure": {"cell": {"a": 6.362, "b": 11.062, "c": 6.706, "beta": 108.56}, "sites": [["Rb", "2a", 0, 0, 0], ["Rb", "4g", 0, 0.3402, 0], ["Ba", "4h", 0, 0.1667, 0.5], ["Rh", "2d", 0, 0.5, 0.5], ["O", "4i", 0.2926, 0, 0.6841], ["O", "8j", 0.1898, 0.3707, 0.6816]], "relaxed_in": "r²SCAN", "starting_structure": "a calculated one from the Alexandria database"}, "values": {"sites": {"Rb1": {"Vzz_1e21_V_per_m2": -16.2, "asymmetry": 0.19, "Vzz_axis": "at 28° to its shortest bond (to O)", "isotope": "87Rb", "quadrupole_coupling_size_MHz": 52.3, "highest_NQR_line_MHz": 26.3}, "Rb2": {"Vzz_1e21_V_per_m2": -12.2, "asymmetry": 0.25, "Vzz_axis": "along c", "isotope": "87Rb", "quadrupole_coupling_size_MHz": 39.4, "highest_NQR_line_MHz": 19.9}, "Ba": {"Vzz_1e21_V_per_m2": 21.3, "asymmetry": 0.16, "isotope": "137Ba", "quadrupole_coupling_size_MHz": 122, "highest_NQR_line_MHz": 61.1}, "Rh": {"Vzz_1e21_V_per_m2": 12.2, "asymmetry": 0.08}, "O1": {"Vzz_1e21_V_per_m2": 11.2, "asymmetry": 0.28, "isotope": "17O", "quadrupole_coupling_size_MHz": 6.92, "highest_NQR_line_MHz": 2.05}, "O2": {"Vzz_1e21_V_per_m2": 11.2, "asymmetry": 0.3, "isotope": "17O", "quadrupole_coupling_size_MHz": 6.91, "highest_NQR_line_MHz": 2.04}}}, "ground_state": {"method": "r²SCAN", "program": "dft", "energy_above_hull_meV_per_atom": 50, "magnetic_order": "ferromagnetic", "kind_of_order_is_decided_in_this_method": false}, "notes_on_the_results": {"notes": ["The gradients are those of the magnetic state, whose order, uneven filling of the orbitals or slight distortion can give a site a gradient or an asymmetry that the structure's symmetry forbids. Where it makes a site's atoms differ, the largest is given. Vzz runs from +7.7 to +11.2 at O2. An NQR line leaves out the hyperfine field of that order, which would split it.", "The remaining notes are on the crystal's structure and ground state.", "The magnetic order is undecided, since the lowest states are too close to rank with confidence.", "The gap depends on the order: in r²SCAN and on the same k-points, another state, with opposed spins and no net moment, has a gap that is 0.16 eV wider.", "A distortion to a lower symmetry shifts atoms by up to 0.06 Å, which is averaged out in the structure that is given.", "Without a U, the gap in r²SCAN of a compound with moments on an open d shell can be several times too narrow.", "The ground state leaves out spin–orbit coupling, which is strong on Rh, and can change or remove the moments, and with them the order and any gap."]}, "run_times": {"this_property": ["r²SCAN single point with electric field gradients (24 atoms, 108 k-points, spin-polarised): 1.7 min on 16 vCPUs (Intel Xeon)."]}}